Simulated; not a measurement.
{"series": "Loss of Cl from SnCl2Z2 as a radical, in the gas", "what_changes": "the ligand Z, which stays", "about": "These values are gathered from the members' own records, and the series may have further members that aren't given here. A pair of members is compared in the methods that have both. The methods disagree on it if two put it in opposite orders, each by more than any stated margin, and it's otherwise too close to tell if one is within that margin. Signs are counted likewise. A percentage is null where the mean size is within the margin. Agreement between methods doesn't show that they're right.", "quantities": [{"quantity": "the reaction's enthalpy at 298 K, in kJ/mol", "methods_and_checks": ["Single points, in Gaussian bases, on PBE0-D3(BJ) structures, with shared vibrational and spin–orbit terms. CCSD(T) is in a triple-zeta basis, with MP2's correction to quadruple zeta. A member may never have been made. The check that follows covers only the members that are marked as within it. On 36 measured main-group bond enthalpies (nearly all to H, halogens or alkyls, and none of them to Ga or In), ωB97M-V is off by a mean of 10 kJ/mol (3.1%), and passes the marks that were set beforehand."], "members": [{"member": "SnH2Cl2 (Z = H)", "note": "It's within the check.", "ωB97M-V": 381.6, "PBE0-D3(BJ)": 377.0, "r²SCAN-D4": 375.9, "ωB97M(2)": 383.0, "CCSD(T)": 377.0}, {"member": "SnMe2Cl2 (Z = Me)", "note": "It's within the check.", "ωB97M-V": 396.3, "PBE0-D3(BJ)": 391.0, "r²SCAN-D4": 389.7, "ωB97M(2)": 397.6, "CCSD(T)": 391.8}, {"member": "SnF2Cl2 (Z = F)", "note": "It's within the check.", "ωB97M-V": 350.0, "PBE0-D3(BJ)": 343.8, "r²SCAN-D4": 343.0, "ωB97M(2)": 352.2, "CCSD(T)": 349.6}, {"member": "SnCl2(NH2)2 (Z = NH2, amido)", "note": "It's within the check.", "ωB97M-V": 372.0, "PBE0-D3(BJ)": 362.5, "r²SCAN-D4": 356.6, "ωB97M(2)": 374.0, "CCSD(T)": 367.7}, {"member": "SnCl2(NMe2)2 (Z = NMe2, dimethylamido)", "note": "It's within the check. The DFT code warned of SnCl(NMe2)2 in CCSD(T) (reference not lowest), so that method's value is less sure.", "ωB97M-V": 364.5, "PBE0-D3(BJ)": 345.6, "r²SCAN-D4": 330.4, "ωB97M(2)": 364.0, "CCSD(T)": 354.8}, {"member": "SnCl2(OH)2 (Z = OH, hydroxo)", "note": "It's within the check.", "ωB97M-V": 358.9, "PBE0-D3(BJ)": 351.9, "r²SCAN-D4": 349.0, "ωB97M(2)": 361.0, "CCSD(T)": 357.3}, {"member": "SnCl2(OiPr)2 (Z = OiPr, isopropoxo)", "note": "It's within the check.", "ωB97M-V": 365.1, "PBE0-D3(BJ)": 355.8, "r²SCAN-D4": 351.5, "ωB97M(2)": 365.3, "CCSD(T)": 361.4}], "agreement": {"margin": 4.0, "all methods": {"on_each_member's_sign": {"agree": 7, "disagree": 0}, "on_each_pair's_order": {"agree": 17, "disagree": 2, "too_close_to_tell": 2}}, "PBE0-D3(BJ) against ωB97M-V": {"on_each_member's_sign": {"agree": 7, "disagree": 0}, "on_each_pair's_order": {"agree": 17, "disagree": 1, "too_close_to_tell": 3}, "mean_difference": -8.69, "mean_absolute_difference_as_percent_of_the_mean_size": 2.3, "mean_absolute_difference_in_changes_between_members_as_percent_of_their_mean_size": 28.4}, "r²SCAN-D4 against ωB97M-V": {"on_each_member's_sign": {"agree": 7, "disagree": 0}, "on_each_pair's_order": {"agree": 17, "disagree": 2, "too_close_to_tell": 2}, "mean_difference": -13.2, "mean_absolute_difference_as_percent_of_the_mean_size": 3.6, "mean_absolute_difference_in_changes_between_members_as_percent_of_their_mean_size": 57.0}, "ωB97M(2) against ωB97M-V": {"on_each_member's_sign": {"agree": 7, "disagree": 0}, "on_each_pair's_order": {"agree": 19, "disagree": 0, "too_close_to_tell": 2}, "mean_difference": 1.24, "mean_absolute_difference_as_percent_of_the_mean_size": 0.4, "mean_absolute_difference_in_changes_between_members_as_percent_of_their_mean_size": 6.6}, "CCSD(T) against ωB97M-V": {"on_each_member's_sign": {"agree": 7, "disagree": 0}, "on_each_pair's_order": {"agree": 19, "disagree": 0, "too_close_to_tell": 2}, "mean_difference": -4.11, "mean_absolute_difference_as_percent_of_the_mean_size": 1.1, "mean_absolute_difference_in_changes_between_members_as_percent_of_their_mean_size": 18.1}}}, {"quantity": "the length of the bond that breaks, in Å", "methods_and_checks": ["Relaxed in PBE0-D3(BJ), in the DFT code. On 33 measured gas-phase bond lengths, PBE0-D3(BJ) is off by a mean of 0.009 Å (0.5%), and passes the marks that were set beforehand."], "members": [{"member": "SnH2Cl2 (Z = H)", "PBE0-D3(BJ)": 2.319}, {"member": "SnMe2Cl2 (Z = Me)", "PBE0-D3(BJ)": 2.337}, {"member": "SnF2Cl2 (Z = F)", "PBE0-D3(BJ)": 2.273}, {"member": "SnCl2(NH2)2 (Z = NH2, amido)", "PBE0-D3(BJ)": 2.324}, {"member": "SnCl2(NMe2)2 (Z = NMe2, dimethylamido)", "PBE0-D3(BJ)": 2.331}, {"member": "SnCl2(OH)2 (Z = OH, hydroxo)", "PBE0-D3(BJ)": 2.306}, {"member": "SnCl2(OiPr)2 (Z = OiPr, isopropoxo)", "PBE0-D3(BJ)": 2.315}]}]}